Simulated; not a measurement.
{"formula": "Ba2CeNiO5", "space_group": "Cmc2_1", "property": "refractive index and optical absorption", "method": {"name": "r²SCAN+U by independent particles, moved to HSE06's gap, without excitons, local fields, phonons or spin–orbit coupling", "program": "dft", "known_error": "We have no test on magnets, and in our tests on 54 other crystals with direct gaps over 1.2 eV, it missed the refractive index measured below the gap by 3% on average."}, "notes": ["In a magnet one shift for all transitions is crude, and those within an ion's own shell, which colour many such crystals, are missing. r²SCAN+U misplaces the f levels of Ce, so the transitions from or to them are unreliable.", "The onsets share the error of HSE06's gap. In our tests on 44 magnetic insulators of 3d metals, HSE06 missed the measured gap, mostly an edge of absorption, by 0.7 eV on average, and was usually too wide.", "The remaining notes are on the crystal's structure and ground state.", "In our tests on oxides of divalent Mn or Ni, the gap in r²SCAN with a U was mostly too narrow, by up to 1.8 eV.", "r²SCAN+U can choose the wrong magnetic order, or give one to a crystal that really has none."], "caution": "Some of these results are doubtful; see the notes after them.", "values": {"refractive_index_at_long_wavelengths": 2.02, "electronic_permittivity": 4.08, "refractive_index_at_589_nm": 2.08, "refractive_index_at_589_nm_by_polarisation": {"along a": 2.13, "along b": 2.12, "along c": 1.98}, "birefringence_at_long_wavelengths": 0.133, "birefringence_at_589_nm": 0.153, "abbe_number": 22, "onset_of_direct_absorption_at_1_per_μm_eV": 3.51, "onset_above_band_gap_eV": 0.48, "onset_of_direct_absorption_at_10_per_μm_eV": 4.18, "direct_absorption_at_589_nm_per_μm": 0, "efficiency_of_an_ideal_solar_cell_0.5_μm_thick_by_direct_absorption_percent": 2.3}, "structure": {"cell": {"a": 3.648, "b": 14.733, "c": 11.193}, "sites": [["Ba", "4a", 0, 0.1016, 0], ["Ba", "4a", 0, 0.1281, 0.3587], ["Ce", "4a", 0, 0.1997, 0.6602], ["Ni", "4a", 0, 0.4549, 0.2428], ["O", "4a", 0, 0.0422, 0.6773], ["O", "4a", 0, 0.2913, 0.0352], ["O", "4a", 0, 0.3185, 0.2884], ["O", "4a", 0, 0.3428, 0.6783], ["O", "4a", 0, 0.5048, 0.4016]], "relaxed_in": "r²SCAN+U (U = 1 eV on Ce and 2.4 eV on Ni)", "starting_structure": "a calculated one from the Alexandria database"}, "ground_state": {"method": "r²SCAN+U", "program": "dft", "energy_above_hull_meV_per_atom": 99, "magnetic_order": "antiferromagnetic"}, "notes_on_the_results": {"notes": ["Every transition is moved up by 1.31 eV, which makes the least direct gap 3.03 eV, as in HSE06. That is also its band gap.", "The transition across r²SCAN+U's least direct gap is forbidden or nearly so: its Kane energy 2|p|²/m is under 0.01 eV. No transition at that point up to 3.0 eV higher has a mean Kane energy of 1 eV.", "Direct absorption that is under 1 per μm, but can still matter in a thick piece, begins at the least direct gap of 3.03 eV.", "Some polarisation reaches 1 per μm at 3.07 eV, but from 3.28 to 3.48 eV none does, and only at 3.61 eV do they all. By axis, it is first reached at 3.07 eV along a, 3.22 eV along b and 3.60 eV along c. In between, the strongest absorption falls back to 0.54 per μm, at 3.33 eV.", "Up to 10 eV, the mean ε₂, smoothed by 0.1 eV, has peaks of 3.5 at 5.1 eV and 2.8 at 6.6 eV.", "Sunlight (AM1.5G) offers 1.7 mA/cm² above the band gap of 3.03 eV, of which a film 500 nm thick on a mirror, with no reflection at its front, absorbs 0.9. With only the radiative loss of a perfect absorber with that gap, a film's efficiency would be 2.3%.", "A weaker band lies below the main absorption, and the onset at 1 per μm may be either's."]}, "run_times": {"this_property": ["HSE06 single point with band energies (36 atoms, 12 k-points, bands at 6 k-points, spin-polarised): 23 min on 32 vCPUs (Intel Xeon).", "r²SCAN+U single point with independent-particle optics, 2 runs (36 atoms, 72 k-points, spin-polarised): 5.1 min (1 k-point for the optics, 162 empty bands) and 3.3 h (229 empty bands, k·p interpolation between the k-points) on 16 vCPUs (Intel Xeon).", "Together these used 66 vCPU-hours."]}}